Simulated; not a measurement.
{"formula": "NaScCl4", "space_group": "Pbcn", "property": "lattice thermal conductivity", "of": {"temperature_K": 300}, "method": {"name": "the phonons' Boltzmann equation with three-phonon, four-phonon and isotope scattering, and wave-like tunnelling between branches, on forces from r²SCAN+rVV10", "program": "The DFT code, phono3py 4.13 and FourPhonon 1.3, with our own scripts for the force constants", "known_error": "In our test of r²SCAN near 300 K on 7 crystals with such strongly damped phonons, it was typically a factor of 1.4 from the measured value, and mostly too low."}, "notes": ["The conductivity is a mean over directions, for the perfect lattice as it is at 0 K, whether or not that survives to this temperature.", "The force constants were fitted to the forces in 58 randomly displaced supercells, with Born charges found by perturbation theory with r²SCAN.", "The strongest bonds set the cubic forces' share, which says little of a loosely held atom.", "The carriers' medians are weighted by the heat that each mode carries, and that of the free path needn't be the product of the other two. These medians follow whichever modes still carry the heat, so more scattering can raise them.", "Branches are counted from the lowest at each wavevector.", "The phonons' mesh has 243 wavevectors, and a listed mode's share of the heat is that of all its equivalent wavevectors together. The modes nearest Γ also stand for the longer waves that the mesh misses, so their shares, and those of the lowest frequencies, depend on the mesh. The four-phonon rates are sampled at random, so the lifetime and share of a mode that is scattered mostly that way can be far off.", "Tunnelling between branches is in the conductivity, and is left out of the shares of the heat and of the medians.", "An element's sites are numbered in the order in which the structure lists them.", "Wavevectors q are in the reciprocal axes of the conventional cell.", "The remaining notes are on the crystal's structure and ground state.", "The gap of a halide in r²SCAN+rVV10 is typically 25 to 35% too narrow, by our tests."], "caution": "Some of these results are doubtful; see the notes after them.", "structure": {"cell": {"a": 6.092, "b": 15.35, "c": 6.347}, "sites": [["Na", "4c", 0, 0.1797, 0.25], ["Sc", "4c", 0, 0.4289, 0.25], ["Cl", "8d", 0.2298, 0.4498, 0.574], ["Cl", "8d", 0.239, 0.3205, 0.1038]], "relaxed_in": "r²SCAN+rVV10", "starting_structure": "a measured one from the Crystallography Open Database"}, "values": {"conductivity_W_per_m_K": 0.93, "conductivity_by_axis_W_per_m_K": {"a": 0.8, "b": 0.78, "c": 1.2}, "isotopically_pure_conductivity_W_per_m_K": 0.94, "conductivity_in_100_nm_grains_W_per_m_K": 0.85, "conductivity_by_axis_within_one_100_nm_grain_W_per_m_K": {"a": 0.73, "b": 0.71, "c": 1.1}, "frequency_below_which_heat_is_carried_in_100_nm_grains_cm-1": {"50%": 43, "90%": 177}, "percent_of_heat_by_the_lowest_three_branches_in_100_nm_grains": 42, "lattice_thermal_diffusivity_mm2_per_s": 0.6, "isochoric_heat_capacity_MJ_per_m3_K": 1.56, "heat_carriers": {"median_free_path_nm": 7.2, "median_speed_km_per_s": 1.6, "median_lifetime_ps": 4.3, "percent_of_heat_capacity_that_carries_half_the_heat": 1.3}, "frequency_below_which_heat_is_carried_cm-1": {"50%": 39, "90%": 161}, "percent_of_heat_by_frequency_cm-1": {"0 to 50": 61, "50 to 100": 18, "100 to 150": 9, "150 to 200": 4, "200 to 250": 1, "250 to 300": 2, "over 300": 4}, "percent_of_heat_by_branch": {"1": 16, "2": 20, "3": 11, "4": 6, "5": 10, "6": 2, "7 to 72": 34}, "modes_that_carry_the_most_heat": [{"branch": 3, "at": "q = (0, 0, 1/9)", "equivalent_wavevectors": 2, "frequency_cm-1": 26, "speed_km_per_s": 3.9, "lifetime_ps": 14, "percent_of_heat": 3.1}, {"branch": 5, "at": "q = (0, 1/3, 1/9)", "equivalent_wavevectors": 4, "frequency_cm-1": 39, "speed_km_per_s": 3.7, "lifetime_ps": 7.1, "percent_of_heat": 3.0}, {"branch": 2, "at": "q = (0, 0, 1/9)", "equivalent_wavevectors": 2, "frequency_cm-1": 14, "speed_km_per_s": 2.3, "lifetime_ps": 39, "percent_of_heat": 3.0}, {"branch": 2, "at": "q = (0, 1/3, 0)", "equivalent_wavevectors": 2, "frequency_cm-1": 16, "speed_km_per_s": 2.2, "lifetime_ps": 24, "percent_of_heat": 2.4}, {"branch": 4, "at": "q = (0, 1/3, 0)", "equivalent_wavevectors": 2, "frequency_cm-1": 30, "speed_km_per_s": 3.9, "lifetime_ps": 7.0, "percent_of_heat": 2.3}, {"branch": 3, "at": "q = (1/9, 0, 0)", "equivalent_wavevectors": 2, "frequency_cm-1": 21, "speed_km_per_s": 3.3, "lifetime_ps": 13, "percent_of_heat": 2.2}, {"branch": 5, "at": "q = (1/9, 1/3, 1/9)", "equivalent_wavevectors": 8, "frequency_cm-1": 42, "speed_km_per_s": 2.9, "lifetime_ps": 4.6, "percent_of_heat": 2.1}, {"branch": 2, "at": "q = (1/9, 0, 1/9)", "equivalent_wavevectors": 4, "frequency_cm-1": 17, "speed_km_per_s": 2.0, "lifetime_ps": 16, "percent_of_heat": 1.9}], "heat_capacity_weighted_anharmonic_linewidth_percent_of_frequency": 5.2, "cubic_forces_at_classical_thermal_displacements_percent_of_harmonic": 23, "four_phonon_percent_of_heat_carrying_phonons_scattering": 16, "tunnelling_percent_of_conductivity": 33}, "ground_state": {"method": "r²SCAN+rVV10", "program": "dft", "energy_above_hull_meV_per_atom": 1, "magnetic_order": "none"}, "notes_on_the_results": {"notes": ["The conductivity would be 13% higher without four-phonon scattering, and unchanged in the relaxation-time approximation.", "Our own correction for the longest sound waves, which phono3py's mesh samples poorly, gives 9% of the conductivity.", "The grains' walls are taken to scatter every phonon. The conductivity in grains includes 0.31 W/(m K) of tunnelling, which was calculated again with the walls' scattering added to the modes' widths. The values by axis within one grain include tunnelling.", "Tunnelling isn't calculated again for the mean values without four-phonon scattering and with one isotope of each element, but is held at 0.31 W/(m K).", "By the fitted force constants, the lowest optical mode at Γ is 32 cm⁻¹, moving the atoms mostly along a, with 77% of its kinetic energy on Cl (54% on Cl1 and 23% on Cl2) and 21% on Sc; and the lowest mode of the waves that double the cell, at q = (0, 1/2, 0), is 21 cm⁻¹, moving the atoms mostly along a, with 71% of its kinetic energy on Cl (38% on Cl1 and 32% on Cl2) and 21% on Sc. Under 40 cm⁻¹ the fit can be off by tens of cm⁻¹, and can hide a weak instability. A mode can be low because its atoms are heavy, so these shares needn't show which atom is held most loosely.", "At 300 K its phonons are strongly damped. Heat then also shifts their frequencies, which is left out, and can change the value by a third or more.", "A separate calculation of its harmonic spectrum, by frozen waves, found no imaginary mode at its own wavevectors.", "The remaining notes are on the crystal's structure and ground state.", "Learned potentials relaxed some other structures of this formula and put them higher, and DFT didn't calculate them, so one may still be lower."]}, "run_times": {"this_property": ["Drawing of randomly displaced supercells: 2 s on 4 vCPUs (AMD EPYC).", "r²SCAN+rVV10 single point, 62 runs: from 7 s (72 atoms, 2 k-points) to 29 s (120 atoms, 4 k-points) on 16 vCPUs, summing to 16 min.", "r²SCAN DFPT permittivity and Born charges with their ground state (24 atoms, 18 k-points, further k-points of its own for the field's response): 19 s on 16 vCPUs (AMD EPYC).", "phono3py and FourPhonon, phonon Boltzmann transport with three-phonon scattering and randomly sampled four-phonon processes, after a fit of force constants to given forces (24 atoms, 243 three-phonon q-points): 5.2 min on 16 vCPUs (AMD EPYC).", "Together these used 5.6 vCPU-hours."]}}